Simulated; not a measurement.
{"formula": "ZrTi2S", "space_group": "Pnma", "property": "plasma frequency and Fermi velocity", "method": {"name": "r²SCAN", "program": "The DFT code and BoltzTraP2 26.3.1", "known_error": "In our tests on 28 metals, its plasma frequencies missed the measured ones by 13% in the median and were mostly too high, most of all in the magnets Fe and FeSn, at 1.7 and 2.6 times the measured."}, "notes": ["BoltzTraP2 interpolated the bands from 938 irreducible k-points. The sums over the Fermi surface are at 300 K, without spin–orbit coupling. The plasma frequency is Drude's, unscreened. All electrons are taken to have one mean free path λ, which isn't calculated. Correlations that make electrons heavier are left out."], "caution": "The crystal's structure or ground state is in some doubt; see the notes after the results.", "structure": {"cell": {"a": 6.543, "b": 7.675, "c": 5.222}, "sites": [["Zr", "4c", 0.021, 0.25, 0.1145], ["Ti", "8d", 0.1843, 0.047, 0.6254], ["S", "4c", 0.3886, 0.25, 0.9005]], "relaxed_in": "r²SCAN", "starting_structure": "a calculated one from the Open Quantum Materials Database"}, "values": {"plasma_frequency_eV": 2.14, "rms_fermi_velocity_1e5_m_per_s": 2.39, "resistivity_times_mean_free_path_1e-16_ohm_m2": 27.1, "lowest_plasma_frequency_eV": 2.1, "highest_plasma_frequency_eV": 2.2, "resistivity_times_mean_free_path_along_best_axis_1e-16_ohm_m2": 26.0, "resistivity_times_mean_free_path_along_worst_axis_1e-16_ohm_m2": 28.6}, "ground_state": {"method": "r²SCAN", "program": "dft", "energy_above_hull_meV_per_atom": 24, "magnetic_order": "none"}, "notes_on_the_results": {"notes": ["The plasma frequency is 2.20 eV along b, 2.12 along a and 2.10 along c, with a root mean square of 2.14. On their own k-mesh, these sums have 0.50 states per eV and atom at the Fermi level.", "The resistivity times λ is 26.0 × 10⁻¹⁶ Ω m² along b, 26.8 along c and 28.6 along a, with a harmonic mean of 27.1.", "The remaining notes are on the crystal's structure and ground state.", "The crystal lies 24 meV per atom above another structure of this formula, one from Alexandria in space group Cmcm."]}, "run_times": {"this_property": ["r²SCAN single point with band energies, 7 runs (16 atoms, 180 k-points): from 12 s (bands at 63 k-points) to 39 s (bands at 320 k-points) on 16 vCPUs (Intel Xeon), summing to 3.1 min.", "BoltzTraP2, band interpolation and Boltzmann transport, 4 runs (16 atoms, 8 bands): from 3 s (63 irreducible k-points) to 5 s (938 irreducible k-points) on 4 vCPUs (AMD EPYC), summing to 14 s.", "Together these used 51 vCPU-minutes."]}}